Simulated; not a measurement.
{"material": "amorphous Nb₇₂Ge₁₄Zr₁₄ oxide", "family": "optical oxide films and glasses", "design": {"base": "Nb", "second": "Ge", "second_percent": 14, "third": "Zr", "third_percent": 14, "fourth": null, "fourth_percent": 0}, "nominal_atomic_percent": {"Ge": 4.17, "Nb": 21.43, "O": 70.24, "Zr": 4.17}, "method": "One cell of this glass, which learned potentials quenched from the melt and DFT then relaxed. One cell's values scatter about the glass's. Springs kept the hot anions from pairing. So fast a quench leaves more disorder than a real glass has, and the composition may really crystallise or unmix. VASP then calculated the cells in r²SCAN+rVV10 at one k-point, without spin. A cell counts as relaxed if no force is over 0.15 eV/Å. A learned potential proposes how the ions follow a strain or a field, and directions in which it slides are pinned. That can leave one cell's modulus a fifth too high. The moduli are Voigt's averages, an upper bound. Neighbours are counted within 1.32 times the cation's usual distance to its three nearest anions, and their means are over the cations. The mean bond length averages each kind of bond's median. The formation energy is from the elements' crystals and molecules, whose runs had their own cutoff and k-meshes, with no correction. The electrons' responses are plain r²SCAN's. The spectrum is of independent electrons on a finer mesh, with the empty bands raised by HSE06's shift. Tauc's line is fitted where α is 30,000 to 200,000 per cm, and no gap is given where it ends well below the cells' lowest transitions. The index is at 633 nm, from ε∞ in a finite field, with that spectrum's dispersion.", "check_against_measurements": {"summary": "Against measurements on dense films and bulk glasses of oxides and oxynitrides, this method's mean error, and its root-mean-square error in a change, were: density 1% low and 5% (45 cases); Young's modulus 18% low and 21% (29 cases); index 1% high and 3% (34 cases); dielectric constant κ 3% low and 37% (76 cases); Tauc gap 13% low and 23% (31 cases, and 1 with no value). Over amorphous materials of all sorts, they were 1% high and 2% for 50 bond lengths, and 1% high and 13% for 53 coordination numbers. No formation energy or thermal conductivity was compared.", "properties": {"density": {"bar": "met", "least_change_taken_as_resolved": "12%"}, "Young's modulus": {"bar": "missed, with an error in a change of 21% (23% among films), against a bar of 11% and 64% for predicting no change", "least_change_taken_as_resolved": "26%"}, "refractive index": {"bar": "missed, with an error in a change of 4.1% among films, against a bar of 3.5% and 19% for predicting no change", "least_change_taken_as_resolved": "7%"}, "dielectric constant κ": {"bar": "missed, with an error in a change of 37% (45% among films), against a bar of 15% and 90% for predicting no change", "least_change_taken_as_resolved": "57%"}, "Tauc gap": {"bar": "missed, with an error in a change of 23%, against a bar of 9% and 39% for predicting no change", "least_change_taken_as_resolved": "26%"}, "mean bond length": {"bar": "missed, with an error in a change of 2.7% among films, against a bar of 2% and 22% for predicting no change", "least_change_taken_as_resolved": "4%"}, "mean coordination number": {"bar": "missed, with an error in a change of 13% (15% among films), against a bar of 10% and 69% for predicting no change", "least_change_taken_as_resolved": "17%"}}}, "atoms_in_the_cell": {"Ge": 5, "Nb": 22, "O": 73, "Zr": 4}, "density_g_per_cm3": 4.074, "youngs_modulus_gpa": 55.306, "mean_coordination": 5.065, "mean_bond_length_angstrom": 1.923, "formation_energy_ev_per_atom": -2.761, "bulk_modulus_gpa": 41.535, "shear_modulus_gpa": 21.636, "failures": [], "structure_from_the_learned_potential": {"cubic_cell_side_angstrom": 11.684, "positions_angstrom": {"Ge": [[3.631, 5.544, 3.144], [7.869, 1.217, 3.25], [5.846, 3.492, 3.249], [11.064, 1.596, 3.092], [6.893, 6.278, 2.626]], "Nb": [[3.656, 0.893, 1.754], [7.557, 6.745, 10.76], [0.606, 6.637, 7.405], [11.498, 3.456, 9.515], [0.679, 4.263, 4.937], [4.716, 9.1, 10.707], [6.426, 10.324, 1.736], [11.122, 6.373, 0.23], [7.829, 9.058, 4.177], [4.292, 8.326, 4.033], [9.88, 2.459, 6.604], [6.672, 2.731, 0.213], [2.692, 1.965, 7.276], [1.673, 3.866, 1.696], [0.197, 10.926, 6.947], [7.321, 11.479, 9.959], [5.379, 4.371, 8.827], [9.492, 8.742, 8.408], [1.02, 9.182, 10.136], [10.652, 0.277, 11.452], [10.128, 9.103, 2.128], [6.418, 10.317, 7.176]], "O": [[10.529, 3.69, 5.384], [1.144, 7.725, 9.0], [2.048, 4.688, 3.675], [6.42, 5.53, 10.004], [0.303, 5.186, 1.466], [1.786, 3.188, 11.652], [5.924, 9.267, 3.504], [10.165, 10.258, 7.279], [1.842, 0.513, 6.617], [5.249, 5.773, 7.599], [7.096, 1.582, 10.415], [6.551, 0.396, 8.12], [0.31, 0.429, 3.958], [8.285, 7.419, 9.037], [7.307, 6.61, 1.006], [4.969, 9.362, 0.971], [7.996, 9.139, 2.06], [3.702, 1.026, 11.624], [1.377, 2.592, 8.95], [3.213, 4.97, 1.512], [5.17, 6.659, 2.822], [6.581, 2.156, 4.196], [2.749, 9.472, 10.764], [10.998, 1.231, 1.4], [2.422, 6.98, 6.906], [5.429, 10.603, 9.969], [4.892, 7.672, 5.58], [3.576, 3.856, 8.681], [4.255, 7.687, 9.557], [5.083, 3.32, 10.686], [8.176, 1.923, 6.294], [10.997, 1.04, 6.749], [6.347, 3.163, 7.899], [10.861, 2.044, 10.568], [10.607, 7.566, 7.379], [5.289, 2.841, 1.723], [9.195, 11.611, 10.223], [2.496, 11.238, 2.161], [10.541, 9.043, 9.81], [10.206, 7.311, 1.728], [0.483, 7.853, 11.552], [7.806, 9.997, 8.628], [7.141, 10.972, 0.166], [9.471, 1.641, 3.865], [7.58, 9.223, 6.045], [2.906, 7.109, 3.539], [7.718, 4.073, 0.038], [0.995, 10.315, 8.497], [4.581, 4.338, 4.08], [7.185, 4.595, 3.008], [5.969, 11.445, 5.774], [11.527, 4.926, 10.633], [7.705, 7.205, 3.905], [0.19, 3.161, 3.176], [7.629, 11.187, 3.403], [7.728, 1.753, 1.605], [9.672, 9.329, 4.005], [4.224, 2.156, 6.236], [6.52, 8.291, 10.819], [4.913, 9.391, 7.528], [3.5, 1.198, 8.786], [2.659, 2.305, 2.457], [0.423, 11.033, 10.97], [5.329, 0.127, 2.287], [0.707, 9.838, 5.579], [0.392, 5.037, 8.148], [0.367, 5.973, 5.518], [10.022, 3.305, 8.274], [0.264, 9.353, 2.542], [9.454, 6.419, 11.101], [1.592, 3.341, 6.2], [3.203, 9.759, 4.335], [9.975, 10.473, 0.883]], "Zr": [[6.166, 1.657, 6.476], [4.198, 7.428, 7.541], [1.368, 10.45, 3.707], [3.214, 2.506, 10.277]]}}, "structure_relaxed_by_dft": {"cubic_cell_side_angstrom": 11.71, "positions_angstrom": {"Ge": [[3.626, 5.549, 3.134], [7.853, 1.19, 3.277], [5.843, 3.487, 3.288], [11.065, 1.61, 3.094], [6.908, 6.289, 2.631]], "Nb": [[3.696, 0.936, 1.758], [7.587, 6.813, 10.79], [0.619, 6.63, 7.388], [11.557, 3.457, 9.554], [0.675, 4.255, 4.913], [4.719, 9.105, 10.732], [6.422, 10.321, 1.757], [11.143, 6.421, 0.232], [7.831, 9.074, 4.22], [4.295, 8.325, 4.023], [9.893, 2.47, 6.651], [6.657, 2.712, 0.233], [2.688, 1.981, 7.258], [1.665, 3.884, 1.661], [0.18, 10.962, 6.935], [7.331, 11.475, 10.012], [5.435, 4.422, 8.878], [9.501, 8.742, 8.382], [1.023, 9.231, 10.115], [10.675, 0.262, 11.488], [10.124, 9.14, 2.148], [6.418, 10.329, 7.209]], "O": [[10.567, 3.631, 5.384], [1.178, 7.831, 8.918], [2.04, 4.696, 3.653], [6.469, 5.553, 10.071], [0.333, 5.239, 1.453], [1.763, 3.232, 11.621], [5.946, 9.253, 3.514], [10.191, 10.251, 7.251], [1.853, 0.522, 6.604], [5.33, 5.804, 7.62], [7.061, 1.543, 10.473], [6.559, 0.383, 8.164], [0.315, 0.47, 3.981], [8.26, 7.46, 9.033], [7.354, 6.597, 1.011], [4.949, 9.385, 0.978], [8.012, 9.156, 2.081], [3.755, 1.065, 11.654], [1.43, 2.637, 8.921], [3.223, 4.978, 1.491], [5.175, 6.666, 2.807], [6.589, 2.151, 4.237], [2.764, 9.482, 10.737], [11.016, 1.24, 1.397], [2.449, 6.889, 6.894], [5.426, 10.592, 9.96], [4.881, 7.673, 5.582], [3.621, 3.958, 8.761], [4.308, 7.681, 9.574], [5.114, 3.353, 10.735], [8.19, 1.918, 6.332], [11.005, 1.045, 6.8], [6.373, 3.17, 7.963], [10.979, 1.97, 10.537], [10.627, 7.537, 7.405], [5.271, 2.806, 1.766], [9.204, 11.641, 10.277], [2.528, 11.312, 2.177], [10.56, 9.06, 9.773], [10.255, 7.346, 1.74], [0.5, 7.864, 11.515], [7.828, 10.037, 8.65], [7.147, 10.945, 0.169], [9.47, 1.61, 3.867], [7.6, 9.23, 6.094], [2.897, 7.116, 3.53], [7.747, 4.02, 0.068], [0.957, 10.428, 8.525], [4.574, 4.355, 4.103], [7.181, 4.593, 3.017], [6.0, 11.468, 5.808], [11.431, 4.886, 10.708], [7.727, 7.219, 3.913], [0.168, 3.186, 3.146], [7.626, 11.176, 3.449], [7.708, 1.699, 1.621], [9.672, 9.348, 4.031], [4.244, 2.175, 6.242], [6.555, 8.347, 10.878], [4.911, 9.39, 7.534], [3.543, 1.252, 8.781], [2.644, 2.332, 2.428], [0.413, 11.001, 11.037], [5.358, 0.114, 2.306], [0.735, 9.863, 5.582], [0.429, 5.077, 8.233], [0.336, 5.951, 5.526], [10.077, 3.323, 8.317], [0.231, 9.441, 2.555], [9.497, 6.558, 11.092], [1.61, 3.368, 6.193], [3.215, 9.765, 4.319], [9.964, 10.504, 0.897]], "Zr": [[6.181, 1.659, 6.556], [4.208, 7.418, 7.552], [1.383, 10.509, 3.712], [3.244, 2.546, 10.28]]}}, "run_times": ["melt and quench on the learned potential PET-MAD-S 1.6 (with VASP's single points, to correct its pressure), 6 runs (97 to 104 atoms): 8,528 to 11,333 s each on 4 vCPUs (AMD EPYC).", "r²SCAN+rVV10 relaxation in VASP, 6 runs (97 to 104 atoms): 852 to 2,145 s each on 16 vCPUs (AMD EPYC, Intel Xeon).", "r²SCAN response to a field in VASP, 4 runs (97 to 101 atoms): 3,506 to 5,817 s each on 16 vCPUs (AMD EPYC, Intel Xeon).", "r²SCAN response to a field in VASP (again, by damped steps, as the Born charges had missed their sum rule) (101 atoms): 7,959 s on 16 vCPUs (AMD EPYC).", "r²SCAN+rVV10 force constants in VASP, 4 runs (97 to 101 atoms): 1,032 to 1,455 s each on 16 vCPUs (AMD EPYC, Intel Xeon).", "r²SCAN+rVV10 elastic constants in VASP, 6 runs (97 to 104 atoms): 1,633 to 4,077 s each on 16 vCPUs (AMD EPYC, Intel Xeon).", "HSE06 levels in VASP, 4 runs (97 to 101 atoms): 211 to 520 s each on 16 vCPUs (AMD EPYC, Intel Xeon).", "r²SCAN optical spectrum in VASP, 4 runs (97 to 101 atoms): 535 to 1,979 s each on 16 vCPUs (AMD EPYC, Intel Xeon)."]}